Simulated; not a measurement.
{"title": "A matched pair for the selective deposition of Ru: Ru(PhEt)(Et-chd), with hexyne as the inhibitor, on Cu(111) and on SiOCH", "precursor": "Ru(PhEt)(Et-chd) [(1-ethyl-1,4-cyclohexadiene)(ethylbenzene)ruthenium]", "inhibitor": "hexyne [3-hexyne]", "co-reactant": "H₂ [hydrogen]", "series": ["Selective deposition: each precursor, after hexyne [3-hexyne], on two surfaces. The first is bare Cu(111), and the second is methylated amorphous SiO₂ (a model of SiOCH), with 2.8 Si–CH₃ and 1.4 OH per nm²", "Selective deposition: Ru(PhEt)(Et-chd) [(1-ethyl-1,4-cyclohexadiene)(ethylbenzene)ruthenium], after each inhibitor, on two surfaces. The first is bare Cu(111), and the second is methylated amorphous SiO₂ (a model of SiOCH), with 2.8 Si–CH₃ and 1.4 OH per nm²"], "method": "Plane-wave PAW DFT, on periodic slabs. Learned potentials quenched any glass and proposed the poses and paths, and r²SCAN+rVV10 refined the lowest, so it gives the structures, bond lengths and charges. The other functionals' energies are single points on those structures, with hybrids only where the slab has a gap. A lower pose or path may exist, and only a few sorts of first reaction were searched. On a layer those were up to three sorts at what is left of the surface, and one attack on the inhibitor.", "known_errors": "Such calculations failed our test of whether they predict a measured selectivity. A kinetic rule, which we fixed beforehand, turned their energies into a call of growth on one surface, on the other, or with no selectivity. It was right for 22 of 50 published cases (44%), where always saying “no selectivity” is right for 25. Of the 25 selective cases it got 6 and had 3 backwards, and it called 9 of the other 25 selective. Where all the functionals agreed it was right for 19 of 38. On 24 further cases it got 11, as does that same guess. This tests the slabs, the energies and that rule together, and says nothing of any one energy's accuracy. The simpler comparisons of rates that are given here weren't tested themselves, and neither they nor the methods' agreement should be read as a forecast of whether or where a film grows. Each surface is one small, ideal patch, which is taken to stay as it is. A rate is that of the most reactive site that was found, however scarce, so a face with few such sites can seem as reactive as one with many. Steps, grain boundaries, dirt, later reactions, the precursor's decomposition in the gas and the growth of nuclei are left out, so a ratio of first steps' rates isn't a film's selectivity. This method's transition states missed our check against measurements: r²SCAN+rVV10 put 18 of 19, mostly of small molecules on silicon and metals, lower against the gas than experiments do, and was off by 0.38 eV on average (76% of their mean size, or 3.7 decades in a rate at 250 °C), and rev-vdW-DF2 by 0.30 eV (59%). A second check judged r²SCAN+rVV10's mean errors by pass marks that we fixed beforehand. Its measurements are mostly of small molecules, and its desorptions mostly of weakly bound ones, near 200 K. The 55 free-energy barriers to desorption from metals were 22% off, mostly too high, which passes, but is no better than guessing one value for all (rev-vdW-DF2 was 30% off, mostly too low, and misses). Without Au and Ag r²SCAN+rVV10's error is 32%, which would miss. The 31 on bare oxides and graphite were 18% off, which passes (rev-vdW-DF2 was 29% off, and misses). The 20 prefactors of desorption were 1.5 decades off, mostly too high, which only just passes, but is no better than guessing one value for all. The 16 free-energy barriers to a first reaction on metals were 26% off, mostly too low, which misses (rev-vdW-DF2 was 26% off, mostly too low, and misses). The 14 free-energy barriers to a layer's decomposition on metals were 51% off, mostly too high, which misses, and is no better than guessing one value for all (rev-vdW-DF2 was 50% off, and misses). The worst was four times too high, in a perfect layer that left its fragments no free site, and 3 more layers gave no value. The 10 chances that a precursor reacts at a collision were 4.2 decades off, too high in 8, which misses, and is no better than guessing one value for all (rev-vdW-DF2 was 4.0 decades off, too high in 8, and misses). About half of those references are our estimates from the dose that saturates a face, whereas the calculation is for its best site. The 12 chances that H₂ or CH₄ reacts at a collision with a metal were 1.6 decades off, too high in 12, which passes (rev-vdW-DF2 was 1.0 decades off, too high in 10, and passes). The 43 full layers' densities were 27% off, which misses. On metals the outcome was right for 42 of 43 molecules that react on heating, and 18 of 27 that leave whole, which misses. Another 5 of its slowest cases hadn't ended. No rate was checked for a precursor of Mo, Ru or Hf, on a native oxide, or for any precursor on a layer. The SiOCH slab may not be in its lowest form. ", "definitions": "Energies are electronic ones, in eV, with no zero-point term. A binding energy, a top and a reaction energy count from the surface and the molecule apart, and are negative where they lie lower. A reaction's top is its highest saddle, or what stands in for one, and its products may lie higher still. Its barrier is that top above the whole molecule's bound state, as it's given. No barrier was searched between that state and the gas or a path's start, so the desorption barrier is taken as the binding's size. A reaction's values are those of the site where its path was followed, and its product may lie lower at another. A table of the fastest reaction's rates takes each method's own fastest at each temperature. But on a layer each reaction's way in from the gas was followed too, and gives the top where it's the harder step. A layer's loss counts from the intact layer, with any co-reactant apart. It's that of one of the better-held molecules, so a weaker one may go sooner, and the last ones later. A method that has no value for it is given r²SCAN+rVV10's in the fates. Those and the uptakes are a freshly dosed layer's, before any co-reactant. A star marks what is bound to the surface, and ·H a molecule or ligand that has taken up a hydrogen.", "rates": {"about": "Rates are by transition-state theory, from each named method's energies on r²SCAN+rVV10's structures, with a value for each temperature. The spread is the range of the methods' logarithms. rev-vdW-DF2 and optB88-vdW are close kin, so their agreement shows little. Gases are ideal, with their translation, rigid rotation, symmetry number and spin. Calculated vibrations are r²SCAN+rVV10's harmonic ones, of the whole molecule and of the surface's light atoms that it engages. A small imaginary one counts as real, and any under 50 cm⁻¹ is raised to that. Vibrations from the clean face are r²SCAN+rVV10's harmonic ones for the same sort of state without the inhibitor, so they leave out any entropy that crowding takes. Estimated vibrations come from a rule of ours, which turns a gas's rigid motions into soft vibrations and is fitted to calculated ones, so their prefactors are only typical ones. On 919 calculated states, most of them outside that fit, it misses the free energy's thermal part by 12% on average (about 13-fold in a rate at 280 °C), and by far more with bulky ligands, so it's shifted to match a like calculated state where there is one. For a bulky precursor that is bonded or reacting on an insulator's layer, that shift instead comes from fits of ours to how tightly its structure is held, made on about 4,000 calculated states. With each face left out in turn, they miss those states' thermal part by 5% on average (about threefold in a rate at 250 °C). They're less sure in the most crowded states, and at a top that is no saddle. On a conductor's layer the same fits are used, and are less sure, since they were made on insulators. They're corrected there by half of their mean miss on the clean face, for that precursor or else for others. Every site is taken to cover 0.2 nm², to match the calculated one, to ignore its neighbours and to trap each molecule that strikes it while it's empty. Desorption follows from that by detailed balance. “At once” marks a constant over kT/h, about 10¹³ s⁻¹, where this theory fails and no spread is given. A reaction's rate is how fast an unreacted site is converted for good, if that were its only reaction. A product can fall back until its by-product leaves, or until a further step uses it up, which is assumed to take a second. Only the time that a site spends unreacted is counted, so a rate can exceed that step's. A layer's group that leaves as a molecule counts as lost only once it's in the gas. An H atom that splits off an arriving molecule on a metal is assumed not to return. The rate includes the wait for a molecule, so it can't exceed the collisions, and methods that all reach that limit may still differ on the barrier. Tunnelling, other conformers and a weakly bound molecule's free gliding are left out, so the spread isn't the whole error. These are single steps on an ideal face, and not rates of growth.", "celsius": [150, 250, 350], "pressures_Pa": {"precursor": 10, "inhibitor": 100, "co-reactant": 100}}, "surfaces": {"Cu(111)": {"is": "bare Cu(111)", "work_function_eV": {"r²SCAN+rVV10": 4.94}}, "SiOCH": {"is": "methylated amorphous SiO₂ (a model of SiOCH), with 2.8 Si–CH₃ and 1.4 OH per nm²", "note": "This is one patch of 1.5 nm² of one glass, whose sites differ from each other and from other patches'. It has strained small rings, and hollows about 5 Å deep. Its methyls are all on top, where a real low-k film also has them inside, and often pores.", "slab's_band_edges_from_the_vacuum_eV": {"r²SCAN+rVV10": {"highest_filled": -7.73, "lowest_empty": -1.43}, "HSE06-D3(BJ)": {"highest_filled": -8.57, "lowest_empty": -1.24}}}}, "precursor_on_the_clean_surfaces": {"Cu(111)": {"cell": "1.48 nm², 108 atoms before the gas, 3×3 k-points and 510 eV", "whole_molecule": {"shortest_distances_Å": {"its H to the face's Cu": 1.99}, "bader_charge_of_the_bound_molecule_e": 0.04, "binding_energy_eV": {"r²SCAN+rVV10": -1.29, "rev-vdW-DF2": -0.93, "optB88-vdW": -1.11, "spread": "0.36 eV (28%)"}, "vibrations": "calculated", "desorption": {"log10_prefactor_per_second_at_250_C": 17.7, "log10_rate_constant_per_second": {"r²SCAN+rVV10": [2.9, 5.8, 7.7], "rev-vdW-DF2": [7.2, 9.3, 10.6], "optB88-vdW": [5.1, 7.5, 9.1], "spread": [4.3, 3.5, 2.9]}}}, "fastest_reaction_by_r²SCAN+rVV10_at_250_C": {"equation": "Ru(PhEt)(Et-chd) → Ru(PhEt)* + Et-chd*", "doubts": ["Some of these results are doubtful; see the notes after them."], "sort": "scission of its Ru–Et-chd bond", "lengths_at_its_top_Å": {"Ru–C, parting": 2.18}, "bader_charge_of_the_gas's_atoms_at_its_end_e": 0.18, "reaction_energy_eV": {"r²SCAN+rVV10": -1.99, "rev-vdW-DF2": -1.41, "optB88-vdW": -1.74, "spread": "0.58 eV (29%)"}, "vibrations": "calculated", "log10_prefactor_per_second_at_250_C": 14.5, "notes_on_the_results": {"doubts": ["One of its bonds parts where no saddle was located, so its saddle is that of another stage.", "Its saddle is very loose, or another motion's."]}}, "other_reactions": [{"equation": "Ru(PhEt)(Et-chd) → Ru(Et-chd)* + PhEt*", "doubts": ["Some of these results are doubtful; see the notes after them."], "r²SCAN+rVV10": {"reaction_energy_eV": -1.65}, "notes_on_the_results": {"doubts": ["Its saddle is very loose, or another motion's."]}}, {"equation": "Ru(PhEt)(Et-chd) → C₁₆H₂₁Ru* + H*, by C–H scission", "doubts": ["Some of these results are doubtful; see the notes after them."], "r²SCAN+rVV10": {"reaction_energy_eV": -0.73}, "notes_on_the_results": {"doubts": ["Another proposed path, which might be lower, came to nothing in DFT."]}}, {"equation": "Ru(PhEt)(Et-chd) → RuC₈H₁₂* + C₈H₁₀*", "doubts": ["Its top is the highest structure on the lowest way through all that DFT's search calculated, and may be no true saddle.", "Some of these results are doubtful; see the notes after them."], "r²SCAN+rVV10": {"reaction_energy_eV": -1.7}, "notes_on_the_results": {"doubts": ["Its reaction energy is that of a lower form of the product, to which no way was calculated."]}}]}}, "inhibitor_on_the_clean_surfaces": {"Cu(111)": {"cell": "0.88 nm², 64 atoms before the gas, 4×4 k-points and 510 eV", "whole_molecule": {"shortest_distances_Å": {"its C to the face's Cu": 2.06}, "its_most_stretched_bond": "C–C, by 14%", "bader_charge_of_the_bound_molecule_e": -0.64, "binding_energy_eV": {"r²SCAN+rVV10": -1.9, "rev-vdW-DF2": -1.41, "optB88-vdW": -1.36, "spread": "0.54 eV (28%)"}, "vibrations": "calculated", "desorption": {"log10_prefactor_per_second_at_250_C": 18.7, "log10_rate_constant_per_second": {"r²SCAN+rVV10": [-3.5, 0.7, 3.6], "rev-vdW-DF2": [2.3, 5.4, 7.5], "optB88-vdW": [3.0, 6.0, 8.0], "spread": [6.5, 5.3, 4.4]}}}, "fastest_reaction_by_r²SCAN+rVV10_at_250_C": {"equation": "hexyne → C₆H₉* + H*, by C–H scission", "doubts": ["Some of these results are doubtful; see the notes after them."], "sort": "scission of one of its C–H bonds", "lengths_at_its_top_Å": {"C–H, parting": 1.68}, "bader_charge_of_the_gas's_atoms_at_its_end_e": -0.85, "reaction_energy_eV": {"r²SCAN+rVV10": -1.31, "rev-vdW-DF2": -0.74, "optB88-vdW": -0.63, "spread": "0.68 eV (52%)"}, "vibrations": "calculated", "log10_prefactor_per_second_at_250_C": 13.7, "notes_on_the_results": {"doubts": ["By r²SCAN+rVV10 at 250 °C its H could return within a second, so its rate holds only if that H is carried off.", "Its reaction energy is that of a lower form of the product, to which no way was calculated."]}}}}, "inhibitor_layers": {"Cu(111)": {"form": "a layer of C₆H₉ from hexyne, held by C–Cu bonds (hexyne → C₆H₉* + ½ H₂)", "molecules_in_the_cell": 4, "molecules_per_nm2": 2.7, "height_Å": 4.5, "bonds_to_the_face": {"C–Cu": {"for_each_molecule": 7.0, "mean_Å": 2.12}}, "share_of_the_face_hidden_from_above": 0.88, "widest_opening_from_above_Å": 2.2, "widest_opening_with_one_missing_Å": 3.4, "energy_of_adding_the_first_eV": {"r²SCAN+rVV10": -0.95, "rev-vdW-DF2": -0.55, "optB88-vdW": -0.5, "spread": "0.45 eV (47%)"}}, "SiOCH": {"no_layer": "No layer was built, since by r²SCAN+rVV10 the whole molecule leaves within a second even at 100 °C, and no reaction that was found would leave a lasting product within an hour at 1 kPa and up to 400 °C."}}, "precursor_on_a_full_layer": {"Cu(111)": {"note": "These take the layer as given, though r²SCAN+rVV10 doesn't show it to stay at 150 °C.", "cell": "1.48 nm², with 168 atoms in the slab and its layer, 2×2 k-points and a cutoff of 510 eV", "not_searched": ["No attack on the inhibitor was searched, since none of the usual sorts suits it and this precursor.", "The clean face's reaction Ru(PhEt)(Et-chd) → RuC₈H₁₂* + C₈H₁₀* wasn't searched here.", "The clean face's reaction Ru(PhEt)(Et-chd) → C₁₆H₂₁Ru* + H*, by C–H scission wasn't searched here.", "The products of scission of its Ru–PhEt bond didn't keep their bonds as DFT relaxed them."], "whole_molecule": {"shortest_distances_Å": {"its Ru to an inhibitor's H": 2.92}, "height_of_its_Ru_above_the_undisturbed_layer's_highest_heavy_atom_Å": 2.5, "bader_charge_of_the_bound_molecule_e": 0.02, "binding_energy_eV": {"r²SCAN+rVV10": -0.72, "rev-vdW-DF2": -0.61, "optB88-vdW": -0.88, "spread": "0.27 eV (38%)"}, "vibrations": "estimated", "desorption": {"log10_rate_constant_per_second": {"r²SCAN+rVV10": [11.8, "at once", "at once"], "rev-vdW-DF2": ["at once", "at once", "at once"], "optB88-vdW": [9.9, 11.7, 12.9]}}}}}, "precursor_on_a_layer_with_one_molecule_missing": {"Cu(111)": {"note": "These take the layer as given, though r²SCAN+rVV10 doesn't show it to stay at 150 °C.", "cell": "1.48 nm², with 153 atoms in the slab and its layer, 2×2 k-points and a cutoff of 510 eV", "not_searched": ["No attack on the inhibitor was searched, since none of the usual sorts suits it and this precursor.", "The clean face's reaction Ru(PhEt)(Et-chd) → RuC₈H₁₂* + C₈H₁₀* wasn't searched here.", "The clean face's reaction Ru(PhEt)(Et-chd) → C₁₆H₂₁Ru* + H*, by C–H scission wasn't searched here.", "The products of scission of its Ru–Et-chd bond didn't keep their bonds as DFT relaxed them."], "whole_molecule": {"shortest_distances_Å": {"its H to the face's Cu": 2.58}, "height_of_its_Ru_above_the_undisturbed_layer's_highest_heavy_atom_Å": 1.8, "bader_charge_of_the_bound_molecule_e": -0.02, "binding_energy_eV": {"r²SCAN+rVV10": -1.09, "rev-vdW-DF2": -0.92, "optB88-vdW": -1.27, "spread": "0.35 eV (32%)"}, "vibrations": "estimated", "desorption": {"log10_prefactor_per_second_at_250_C": 19.1, "log10_rate_constant_per_second": {"r²SCAN+rVV10": [7.4, 9.6, 11.1], "rev-vdW-DF2": [9.5, 11.3, 12.6], "optB88-vdW": [5.2, 7.9]}}}}}, "comparison": {"about": "These are calculated steps on ideal slabs, and no forecast of whether or where a film grows, even where the methods agree. A rule that we built on such steps called 22 of 50 published cases of selective deposition rightly (44%), where always saying “no selectivity” gets 25. What follows comes from the same states as the rates above. The precursor's uptake is how often an empty site gains it for at least a second. Where the bound molecule stays that long, every collision is assumed to count, less any that a calculated saddle before that state turns back. Otherwise it's the collisions times the chance of its likeliest reaction that leaves its central atom there. It has a range where a product can fall back or carry that atom off, or where the whole molecule, if it ignored its neighbours, would fill most sites but leaves within a second, as the further step that uses that state up takes a second or no time. Where r²SCAN+rVV10 has a by-product leave within that second, its calculated exit is the further step, and gives no range. By our own criterion the inhibitor stays where a lone molecule takes the layer's form within 100 s at 100 Pa, and then can't return to the gas within a second. A form that loses an H to a metal, or an acidic one to a bare metallic nitride's N or a metal's adsorbed O (whose hop to the metal is assumed), stays instead unless it's over 0.2 eV uphill in free energy, with that H adsorbed or gone as H₂ at 0.1 Pa, and always where we lack the H's energy. The layer is then taken to be complete, unless heat removes one of its molecules, or takes one over the top of a scission on a metal (other than a β hydrogen's), within a second, which may only thin it, and the precursor then has no rate. Nor has it where a form that wouldn't last crosses such a top, or loses one of two fragments other than H, sooner than it returns to the gas. Otherwise, where no form stays the surface is taken to be clean, though a few molecules may still break there, and where only another form does, whose layer wasn't calculated, the precursor has no rate. A layer is full by our own cut-off on what a further molecule gains, and a missing molecule's site is as it was before the inhibitor came. Further bonds, cross-links and reactions of a molecule's leftover ligands are left out, and only a few sorts of loss were searched. A form that has given off a by-product is assumed not to return, though on a hydroxylated oxide it might, by taking a neighbouring OH's proton.", "the_inhibitor's_fate": {"Cu(111)": {"note": "These leave out its decomposition, which has no calculated rate.", "r²SCAN+rVV10": ["stays in another form", "stays unless it decomposes", "stays unless it decomposes"], "rev-vdW-DF2": ["stays but may not fill its layer", "stays but may not fill its layer", "stays only if its by-product can't return"], "optB88-vdW": ["stays but may not fill its layer", "stays only if its by-product can't return", "stays only if its by-product can't return"]}, "SiOCH": {"r²SCAN+rVV10": ["reacts too slowly to stay", "reacts too slowly to stay", "reacts too slowly to stay"], "rev-vdW-DF2": ["reacts too slowly to stay", "reacts too slowly to stay", "reacts too slowly to stay"], "optB88-vdW": ["reacts too slowly to stay", "reacts too slowly to stay", "reacts too slowly to stay"], "HSE06-D3(BJ)": ["reacts too slowly to stay", "reacts too slowly to stay", "reacts too slowly to stay"], "ωB97M-V": ["reacts too slowly to stay", "reacts too slowly to stay", "reacts too slowly to stay"]}}, "log10_of_the_precursor's_uptake_on_Cu(111)_over_that_on_SiOCH": {"without the inhibitor": {"r²SCAN+rVV10": ["11.5 to 13.6", "10.0 to 14.1", "8.8 to 14.5"], "rev-vdW-DF2": ["8.1 to 10.7", "6.4 to 11.0", "5.4 to 11.5"], "optB88-vdW": ["7.3 to 9.3", "6.5 to 10.7", "5.1 to 10.8"], "spread": [4.3, 3.6, 3.7]}}, "at_250_C": {"the inhibitor": "By r²SCAN+rVV10, on Cu(111) the inhibitor stays unless it decomposes, and on SiOCH it reacts too slowly to stay. On Cu(111) the layer's form lasts only if the H that it loses is carried off. On Cu(111) no rate is given for the layer's loss by heat or H₂.", "without the inhibitor": "By r²SCAN+rVV10, on Cu(111) the precursor is taken up by reacting (Ru(PhEt)(Et-chd) → Ru(PhEt)* + Et-chd*), at about 10^3 s⁻¹. On Cu(111) part of that reaction's way has no calculated top, so the rate may be too high. On SiOCH the precursor is taken up by reacting (O–H* + Ru(PhEt)(Et-chd) → O–Ru(PhEt)(Et-chd·H)* (one of its paths)), at under 10^-10 s⁻¹, or at about 10^-7 s⁻¹ if the product of another path (O–H* + Ru(PhEt)(Et-chd) → O–Ru(Et-chd)(PhEt·H)*), which can fall back, is used up at once. On SiOCH that reaction may have an easier way than the one that is given, so the rate may be too low. On SiOCH the uptake leaves out one more reaction, which has no sound top, and is probably slower. Its calculated uptake is at least tenfold faster on Cu(111) by all 3 methods."}}, "run_times": {"about": "Measured hours of all the calculations that this pair draws on, most of which other records share. A card is a GPU.", "programs": ["dft", "dft", "PET-MAD-S 1.6.0", "simple-dftd3 1.7"], "r²SCAN+rVV10": {"core_hours": 3487.63, "card_hours": 0.97}, "rev-vdW-DF2": {"core_hours": 273.62}, "optB88-vdW": {"core_hours": 370.04}, "HSE06-D3(BJ)": {"core_hours": 0.08, "card_hours": 0.11}, "ωB97M-V": {"core_hours": 0.21, "card_hours": 0.24}, "searches, and other runs": {"core_hours": 735.71, "card_hours": 0.2}}}